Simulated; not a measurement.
{"fragment": "CH2CHCHCH2", "formula": "C4H6", "face": "Ir(100)", "about": "Part of a network of reactions for the thermal atomic layer deposition of Ir on itself. The slab was cut from the crystal at rev-vdW-DF2's lattice (a = 3.859 Å), and is 7.7 Å thick, with its lowest 60% of atoms held. In rev-vdW-DF2 its surface energy is 22% above that of the lowest face that was tried, (111). In rev-vdW-DF2's tests of this slab with Cl, CO and an adatom, a finer k-mesh than the energies' moved an energy of adsorption by up to 0.009 eV (0.5%), a wider cell (where the site was the same) by 0.02 eV (0.9%), and more held layers by 0.06 eV (3.3%), where the percentages are of those energies' mean size. This face is as it was cut. A real clean Ir(100) takes on a denser, nearly hexagonal top layer, which many adsorbates undo, and which wasn't calculated.", "method": "Plane-wave PAW DFT. rev-vdW-DF2 made the structures and vibrations, from starts that learned potentials proposed, and r²SCAN+rVV10, optB88-vdW and RPBE are single points on those structures. optB88-vdW is close kin to rev-vdW-DF2, so their agreement shows little, and RPBE has no dispersion, so it binds large fragments too weakly. A star marks what is adsorbed. Each fragment is alone in its cell on a clean face, where a film that grows is crowded and rough. Energies are electronic, with no zero-point energy unless they say so. The slab is Ir80, with its lowest 48 atoms held, in a cell of 1.19 nm² by 22.5 Å, with a dipole correction. Its k-mesh is 2×2 shifted for structures and 3×3 shifted for energies, which are extrapolated from a Gaussian smearing of 0.2 eV. Each energy had a search for lower electronic states. rev-vdW-DF2's also tested for a magnet, and the other methods have spin only where it found one. Free molecules and solids were relaxed in rev-vdW-DF2 too, in cells and meshes of their own, and each method has one cutoff for them and the slab. Atoms count as bonded within 1.22 times the sum of their covalent radii plus 0.1 Å, and hollows of different stacking aren't told apart. Wavenumbers are with the slab held still, so by the reduced mass the stretch of a bond to one of its atoms is too low, by up to about half where that atom is much the lighter.", "search": "The learned potential PET-MAD relaxed 112 starts, which were made by docking it at random sites. It then tried 64 changes to the lowest. Another learned potential relaxed 144 more starts. DFT relaxed 5 of the proposed structures.", "known_errors": ["Against 9 binding energies of H, O and small molecules on Ru, Rh and Ir, derived from measurements, the mean absolute error was 0.33 eV (29% of the mean size) in rev-vdW-DF2, 0.49 (43%) in r²SCAN+rVV10, 0.33 (29%) in optB88-vdW and 0.29 (25%) in RPBE. In rev-vdW-DF2, all of them were too strong. RPBE's error is mostly that of NH₃ and two alkanes, which it binds too weakly or not at all. In rev-vdW-DF2, 7 differences between them of over 0.2 eV (0.61 on average) were 25% off, and 100% had the right sign. So rev-vdW-DF2 missed our pass mark (0.2 eV and 25%, with differences under 50% off and 85% right in sign). Trends between faces are barely tested. No measured case had a halogen, a precursor or a large ligand, or was on Mo or a compound.", "A random 75 early fragments were searched again, about three times as hard and from another seed. In rev-vdW-DF2 that found a state over 0.1 eV lower (3% of a mean formation energy) in 6 of them, by at most 0.8 eV. The larger ones among them had had about 50 to 65 starts on PET-MAD, where later ones have 112."], "first_starts_that_became_something_else_on_PET-MAD": {"CH2CHCCH2* + H*": 9, "cyclo[CH2CH2CHCH]*": 1}, "adsorption_energy_eV": {"reaction": "CH2CHCHCH2(g) → CH2CHCHCH2*", "rev-vdW-DF2": -3.05, "r²SCAN+rVV10": -3.48, "optB88-vdW": -2.94, "RPBE": -1.73, "range": "1.75 eV, 63% of their mean size (0.54 eV without RPBE)", "signs": "agree"}, "formation_energy_eV": {"reaction": "4 CH4(g) → CH2CHCHCH2* + 5 H2(g)", "rev-vdW-DF2": 1.72, "r²SCAN+rVV10": 1.87, "optB88-vdW": 1.76, "RPBE": 3.34, "range": "1.62 eV, 75% of their mean size (0.15 eV without RPBE)", "signs": "agree"}, "desorption": {"about": "Whole, by detailed balance with an ideal gas, assuming that every collision sticks with no barrier, on 15 sites a nm². It may react sooner. The adsorbate's atoms vibrate harmonically on a rigid slab, with imaginary modes and those under 50 cm⁻¹ raised to that, which understates the entropy of what is loosely bound.", "°C": [200, 300, 400], "rev-vdW-DF2_zero_point_change_on_adsorbing_eV": 0.05, "free_energy_of_adsorption_at_10_Pa_eV": {"rev-vdW-DF2": [-1.65, -1.36, -1.08], "r²SCAN+rVV10": [-2.07, -1.78, -1.5], "optB88-vdW": [-1.53, -1.25, -0.96], "RPBE": [-0.33, -0.04, 0.24]}, "log10_rate_constant_per_s": {"rev-vdW-DF2": [-13.5, -8.0, -4.1], "r²SCAN+rVV10": [-18.0, -11.7, -7.3], "optB88-vdW": [-12.3, -7.0, -3.2], "RPBE": [0.5, 3.6, 5.8], "range": [18.5, 15.3, 13.1], "range_without_RPBE": [5.7, 4.7, 4.1]}}, "in_rev-vdW-DF2": {"bonded": "C to 1 Ir (×4)", "bonds_to_the_slab_Å": {"C1–Ir(s)": [2.13], "C4–Ir(s)": [2.28], "C6–Ir(s)": [2.29], "C8–Ir(s)": [2.13]}, "own_bonds_Å": {"C1–C4": 1.47, "C4–C6": 1.43, "C6–C8": 1.47}, "bader_charge_e": -0.1, "bader_charges_e": {"C1": -0.11, "C4": -0.07, "C6": -0.07, "C8": -0.11}, "work_function_eV": {"clean": 5.81, "with_it": 5.06}, "d_band_centre_of_the_bonded_atoms_when_clean_eV": -2.02, "largest_move_of_a_slab_atom_Å": 0.12, "wavenumbers_cm-1": "97 114 114 293 338 403 497 526 560 687 724 821 863 888 1000 1004 1023 1031 1132 1199 1341 1399 1406 1423 2965 2968 3027 3033 3044 3052", "poses_and_their_eV_above_it_on_the_structures_mesh": [["C to 1 Ir (×4)", 0.0], ["C to 1 Ir (×4)", 0.2], ["C to 1 Ir (×4)", 0.38]], "structure_Å": "C1 0.00 0.00 2.15; H2 0.32 -0.99 2.49; H3 0.59 0.79 2.63; C4 -1.45 0.24 2.20; H5 -1.77 1.23 2.54; C6 -2.46 -0.78 2.20; H7 -3.45 -0.47 2.53; C8 -2.21 -2.23 2.15; H9 -3.00 -2.82 2.63; H10 -1.21 -2.54 2.49; Ir(s) 0.40 0.13 0.06; Ir(s) -2.37 0.15 0.11; Ir(s) -2.34 -2.61 0.06"}, "run_times": ["a search for a fragment's poses with the learned potential PET-MAD (90 atoms): 621 s on 16 vCPUs (AMD EPYC).", "relaxations with a learned potential, and not DFT (90 atoms): 18 s on one shared H100.", "rev-vdW-DF2 relaxation of a slab, 6 runs (80 to 90 atoms): 58 to 562 s each on 16 vCPUs (AMD EPYC, Intel Xeon).", "rev-vdW-DF2 single point on a slab, with a search for lower electronic states, 3 runs (80 to 90 atoms): 42 to 870 s each on 16 vCPUs (AMD EPYC, Intel Xeon).", "r²SCAN+rVV10 single point on a slab, with a search for lower electronic states, 2 runs (80 to 90 atoms): 184 to 278 s each on 16 vCPUs (AMD EPYC, Intel Xeon).", "optB88-vdW single point on a slab, with a search for lower electronic states, 2 runs (80 to 90 atoms): 54 to 99 s each on 16 vCPUs (AMD EPYC, Intel Xeon).", "RPBE single point on a slab, with a search for lower electronic states, 2 runs (80 to 90 atoms): 84 to 109 s each on 16 vCPUs (Intel Xeon).", "rev-vdW-DF2 force constants of an adsorbate by finite differences in the DFT code, 2 runs (90 atoms): 560 to 827 s each on 16 vCPUs (AMD EPYC, Intel Xeon)."]}